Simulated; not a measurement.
{"formula": "Yb2O2S", "space_group": "P-3m1", "property": "effective masses", "method": {"name": "r²SCAN without spin–orbit coupling or phonons, as the bare bands' conductivity masses, averaged over each edge's carriers at 300 K", "program": "The DFT code and BoltzTraP2 26.3.1", "known_error": "Our tests don't cover masses that fail their checks, or that are from a gap under 0.1 eV."}, "notes": ["Carrier masses, by BoltzTraP2 on the DFT code's bands in r²SCAN without spin–orbit coupling, whose gap is 0.07 eV. They are averaged over the carriers in all of a band edge's valleys at 300 K, with one relaxation time. The figures in these notes are only a guide, and aren't given as values.", "The remaining notes are on the crystal's structure and ground state.", "r²SCAN binds trivalent Yb too weakly, by about 0.6 eV for each Yb atom beyond its usual error, and divalent YbCl₂ by 0.4, in our tests against measurement. It also puts Yb's filled 4f levels too high, which narrows the gap of a compound of divalent Yb or closes it.", "The ground state's two gaps alone don't show whether spin–orbit coupling has inverted the bands.", "Beside the open 4f shell of trivalent Ce, Eu or Yb, the gap in r²SCAN usually opens at the 4f levels, and was 4 to 8 times too narrow in our tests on five oxides.", "r²SCAN can choose the wrong magnetic order, or give one to a crystal that really has none."], "caution": "Some of these results are doubtful; see the notes after them.", "structure": {"cell": {"a": 3.726, "c": 6.475}, "sites": [["Yb", "2d", "1/3", "2/3", 0.2822], ["O", "2d", "1/3", "2/3", 0.6296], ["S", "1a", 0, 0, 0]], "relaxed_in": "r²SCAN", "starting_structure": "a calculated one from the Materials Project"}, "values": {"electron_mass_mₑ": null, "hole_mass_mₑ": null}, "ground_state": {"method": "r²SCAN", "program": "dft", "energy_above_hull_meV_per_atom": 0, "magnetic_order": "antiferromagnetic", "kind_of_order_is_decided_in_this_method": false}, "notes_on_the_results": {"notes": ["Electrons: 30.9 mₑ in the ab plane and 41.5 along c, with a harmonic mean of 33.8. Their density-of-states mass, with all bands and valleys, is 14.8 mₑ. At the edge's own wavevector, the next band of its spin lies 0.06 eV higher. Among the states within 0.1 eV of the edge, that vertical distance falls to zero.", "Holes: 0.80 mₑ in the ab plane and 11.1 along c, with a harmonic mean of 1.16. Their density-of-states mass, with all bands and valleys, is 3.52 mₑ. Two bands of one spin meet at the edge.", "The magnetic cell is twice as large as the crystal's primitive cell. That folds the bands, so the next band can be the same one, brought from another wavevector.", "With a gap under 0.1 eV the masses are unsure, since a slight error in the levels could close it, or change a light mass greatly.", "The remaining notes are on the crystal's structure and ground state.", "The magnetic order is undecided, since the lowest states are too close to rank with confidence."]}, "run_times": {"this_property": ["r²SCAN single point with band energies, 5 runs (10 atoms, 676 k-points, spin-polarised): from 18 s (bands at 54 k-points) to 32 s (bands at 320 k-points) on 16 vCPUs (AMD EPYC), summing to 2.0 min.", "BoltzTraP2, band interpolation and Boltzmann transport (10 atoms, 14 bands, 222 irreducible k-points): 9 s on 4 vCPUs (AMD EPYC).", "Together these used 33 vCPU-minutes."]}}